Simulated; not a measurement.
{"formula": "Ba2VOF6", "space_group": "Cc", "property": "relaxed structure and formation energy", "method": {"name": "r²SCAN+U (U = 1 eV on V)", "program": "dft", "known_error": "On oxides and halides with a U in our tests, it missed measured formation enthalpies by 0.03 eV per atom and volumes by 1% on average. Its competing phases and elements may have used any of our builds. Put on one zero, their energies agreed within 0.13 meV per atom in nine of ten, but about one magnetic run in fifty ended in another state."}, "notes": ["A learned potential took the relaxation's first steps, and DFT finished it. No distortion of lower symmetry was looked for, except any that an order of spins or orbitals brings, so the crystal may be unstable against one.", "The energies of the metals with a U, and of O₂, F₂ and Cl₂, each have a shift that is fitted to measured formation enthalpies.", "In our tests on fluorides of Cr and Co, the method favoured the metal's higher valence by about 0.2 eV per metal atom, which bears on the energy above the hull.", "A label such as Ba1 counts that element's sites, in the structure's order.", "The formation energy is relative to bcc Ba, V's fitted energy, O₂'s fitted energy and F₂'s fitted energy.", "Our list of phases has no other structure of this formula, so none was compared.", "In our tests on five chlorides and bromides, the gap in r²SCAN with a U was up to 1.5 eV too narrow. We have tested no fluoride, whose gap may be several eV too narrow.", "r²SCAN+U can choose the wrong magnetic order, or give one to a crystal that really has none.", "A U can give moments to a compound with one d electron that really has none, as it does the metal SrVO₃, and VO₂, whose ions really pair."], "caution": "Some of these results are doubtful; see the notes after them.", "values": {"formation_energy_eV_per_atom": -3.727, "energy_above_hull_meV_per_atom": 0, "band_gap_eV": 1.75, "gap_is_direct": false, "least_direct_gap_eV": 1.77, "density_g_per_cm3": 4.96, "volume_Å3_per_atom": 15.26, "magnetic_order": "ferromagnetic", "kind_of_order_is_decided_in_this_method": false, "net_moment_μB_per_formula_unit": 1.0, "dimensions_of_bonding": 3, "is_polar": true, "nearest_neighbours_Å": {"V–O": 1.65, "V–F": 1.9, "Ba–F": 2.58}, "neighbours": {"Ba1": "10 F at 2.67 to 3.00 Å", "Ba2": "9 F at 2.58 to 2.97 Å and 1 O at 2.96 Å [1 more O at 3.23 Å]", "V": "2 O at 1.65 and 2.11 Å and 4 F (2 at 1.90, 1 at 1.93 and 1 at 1.94 Å) [VO₂F₄ octahedron, uneven bonds, angles 79 to 99°]", "O": "2 V at 1.65 and 2.11 Å (147° apart) and 1 Ba at 2.96 Å", "F1, F2 and F3": "1 V at 1.90 to 1.94 Å and 3 Ba at 2.71 to 3.00 Å", "F4 and F6": "4 Ba at 2.58 to 2.80 Å", "F5": "1 V at 1.90 Å and 2 Ba at 2.77 and 2.79 Å"}, "shortest_distances_of_other_pairs_Å": {"V–V": 3.6, "Ba–V": 3.78, "Ba–Ba": 3.89}, "lowest_mixture_of_other_formulas": [{"formula": "BaVOF4", "space_group": "Pca2_1", "share_of_atoms": 0.7, "formation_energy_eV_per_atom": -3.509, "structure_is_by_analogy": true}, {"formula": "BaF2", "space_group": "Fm-3m", "share_of_atoms": 0.3, "formation_energy_eV_per_atom": -4.197, "structure_is_from": "the Materials Project"}], "energy_above_that_mixture_meV_per_atom": -11}, "structure": {"cell": {"a": 11.385, "b": 9.262, "c": 7.188, "beta": 126.37}, "sites": [["Ba", "4a", 0, 0.1222, 0], ["Ba", "4a", 0.1999, 0.3298, 0.657], ["V", "4a", 0.373, 0.0089, 0.5729], ["O", "4a", 0.3693, 0.0583, 0.7896], ["F", "4a", 0.0551, 0.4092, 0.173], ["F", "4a", 0.1864, 0.0867, 0.8867], ["F", "4a", 0.2799, 0.1827, 0.3917], ["F", "4a", 0.3153, 0.46, 0.0501], ["F", "4a", 0.4699, 0.1702, 0.1962], ["F", "4a", 0.4997, 0.3513, 0.8714]], "relaxed_in": "r²SCAN+U (U = 1 eV on V)", "before_relaxation": {"source": "a guess, made by putting other elements into another crystal's structure, and relaxing or resizing it with learned potentials", "space_group": "Cc", "cell": {"a": 11.385, "b": 9.264, "c": 7.134, "beta": 126.19}, "sites": [["Ba", "4a", 0, 0.122, 0], ["Ba", "4a", 0.2005, 0.3294, 0.6578], ["V", "4a", 0.372, 0.0081, 0.5689], ["O", "4a", 0.3673, 0.0572, 0.7899], ["F", "4a", 0.0551, 0.4099, 0.1731], ["F", "4a", 0.184, 0.0868, 0.8837], ["F", "4a", 0.2798, 0.1844, 0.3912], ["F", "4a", 0.3157, 0.4608, 0.05], ["F", "4a", 0.4689, 0.1716, 0.1955], ["F", "4a", 0.4987, 0.3503, 0.872]]}}, "notes_on_the_results": {"notes": ["The hull is built from a list of measured and predicted phases of these elements, in the same method. Most of those were relaxed by a learned potential and then loosely by DFT, which in a few left the potential's cell as it was. Where a further search of such a phase's structure and magnetic order ended lower and lowers the hull, that result counts.", "The lowest orders that were compared lie within 1 meV per magnetic atom of each other, so in this method the crystal would order only below about 10 K, if at all, unless other pairs of spins couple more strongly.", "Through its 10 F, Ba1 shares faces with 5 Ba, edges with 2 Ba and 2 V, and corners with 4 Ba and 2 V. Through its 1 O and 9 F, Ba2 shares faces with 3 Ba, edges with 4 Ba and 3 V, and corners with 4 Ba and 1 V. Through its 2 O and 4 F, V shares edges with 5 Ba, and corners with 3 Ba and 2 V (V–O–V 147°).", "The BaVOF₄ in the mixture lies 15 meV per atom below a measured form, which is in space group Fdd2 (COD 1000358).", "The relaxed crystal is itself among the listed phases, one built by analogy with a form of Ba₂TiOF₆.", "The magnetic order is undecided, since the lowest states are too close to rank with confidence.", "Occupations of the d shells' natural orbitals, out of 1 for each spin, with U = 1 eV on V: V, majority 0.99, 0.35, 0.26, 0.25, 0.22 and minority 0.31, 0.22, 0.21, 0.20, 0.09.", "The electrons with a U may settle in several states, and this is the lowest that a search found in this cell.", "The band gap is indirect, from Γ to the zone-boundary point k = (0.5, 0.5, 0). Both edges of the gap belong to the majority spin. The least direct gap within one spin lies at the zone-boundary point k = (0.5, 0.5, 0). Here k is in the reciprocal axes of the conventional cell."]}, "run_times": {"relaxation_and_ground_state": ["The learned potential PET-OMat, first guess at the structure, which DFT may not use (20 atoms): 8 s on 4 vCPUs (AMD EPYC).", "r²SCAN+U single point, 10 runs (20 atoms): from 10 s (24 k-points, light settings) to 41 s (32 k-points, spin-polarised) on 4 vCPUs (AMD EPYC), summing to 4.2 min.", "r²SCAN+U single point, 13 runs (spin-polarised): from 14 s (20 atoms, 24 k-points, light settings) to 2.1 min (40 atoms, 72 k-points) on 16 vCPUs (AMD EPYC), summing to 9.0 min.", "r²SCAN+U search for the lowest filling of the orbitals, 2 runs (20 atoms, 2×2×2 k-mesh, spin-polarised, light settings): 14 to 18 s each on 4 vCPUs (AMD EPYC).", "r²SCAN+U relaxation (20 atoms, 32 k-points, spin-polarised, 7 steps): 29 s on 16 vCPUs (AMD EPYC).", "r²SCAN+U single point with band energies, 2 runs (20 atoms, 144 k-points, spin-polarised): 38 s (bands at 18 k-points) and 54 s (bands at 76 k-points) on 16 vCPUs (AMD EPYC).", "Together these used 3.3 vCPU-hours."]}}